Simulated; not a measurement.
{"formula": "Ta3Mo", "space_group": "Cmmm", "property": "Bader charges", "method": {"name": "r²SCAN, with Bader's analysis of the density", "program": "our DFT code", "known_error": "In our tests on over 100 crystals, our DFT code's and VASP's mean charges of an element differed by 0.01 e in the median, and by about 0.3 e at most, in perchlorates, where our DFT code's match a calculation with all the electrons."}, "notes": ["Sites are numbered by element in the order of the structure's list, and are given only where an element's atoms differ by 0.05 e or more.", "A Bader charge is not an oxidation state: in a salt it's usually smaller, and in an alloy it also counts how the atoms share the space.", "Our own script averages the atoms' charges, and gives any maximum of the density on a bond between two like atoms of a non-metal or metalloid to those atoms.", "Electrons between the atoms, as in an electride, count as an atom's unless the density has a maximum there.", "The values leave out spin–orbit coupling."], "structure": {"cell": {"a": 6.586, "b": 12.992, "c": 3.245}, "sites": [["Ta", "4e", 0.25, 0.25, 0], ["Ta", "4g", 0.2358, 0, 0], ["Ta", "4j", 0, 0.379, 0.5], ["Mo", "4j", 0, 0.128, 0.5]], "relaxed_in": "r²SCAN", "starting_structure": "a calculated one from the Alexandria database"}, "values": {"mean_charges_e": {"Ta": 0.2, "Mo": -0.6}, "charges_of_unlike_sites_e": {"Ta1": 0.29, "Ta2": 0.29, "Ta3": 0.03}, "mean_basin_volumes_Å3": {"Ta": 17.1, "Mo": 18.2}}, "ground_state": {"method": "r²SCAN", "program": "our DFT code", "energy_above_hull_meV_per_atom": 30, "magnetic_order": "none"}, "notes_on_the_results": {"notes": ["The remaining notes are on the crystal's structure and ground state.", "Another structure of this formula, one from Alexandria in space group Immm, lies 22 meV per atom below the crystal."]}, "run_times": {"this_property": ["Our DFT code, r²SCAN single point with Bader charges (8 atoms, 648 k-points): 67 s on 4 vCPUs (Intel Xeon)."]}}